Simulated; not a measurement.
{"formula": "Ca3BiP", "space_group": "C2/m", "property": "refractive index and optical absorption", "method": {"name": "r²SCAN+rVV10 by independent particles, moved to HSE06's gap, without excitons, local fields, phonons or spin–orbit coupling", "program": "dft", "known_error": "In our tests on 54 crystals with direct gaps over 1.2 eV, it missed the refractive index measured below the gap by 3% on average, while Abbe numbers were about a quarter too high, and absorption near the edge was often only half the measured."}, "notes": ["If p, d or f levels of Bi form a band edge, spin–orbit coupling mixes them, which can brighten a weak or forbidden transition, though not one that parity forbids, and can shrink the spread between polarisations.", "The onsets share the error of HSE06's gap. In our tests on 56 compounds of Tl, Pb or Bi, HSE06 without spin–orbit coupling missed the measured gap by 0.5 eV on average, and was usually too wide.", "The remaining notes are on the crystal's structure and ground state.", "Without spin–orbit coupling, the gap in r²SCAN+rVV10 of a compound of Pb, Bi or Po can be far wider than the real one, as it is in PbTe and Bi₂Te₃.", "With spin–orbit coupling a gap in r²SCAN+rVV10 is usually too narrow, so it needn't be nearer the real one than the gap without."], "caution": "Some of these results are doubtful; see the notes after them.", "values": {"refractive_index_at_long_wavelengths": 3.08, "electronic_permittivity": 9.48, "refractive_index_at_589_nm": 4.09, "refractive_index_at_589_nm_by_polarisation": {"along b": 4.0, "nearly perpendicular to the bc plane": 4.08, "at 7° from c": 4.22}, "birefringence_at_long_wavelengths": 0.053, "birefringence_at_589_nm": 0.219, "abbe_number": null, "onset_of_direct_absorption_at_1_per_μm_eV": 1.7, "onset_above_band_gap_eV": 0.51, "onset_of_direct_absorption_at_10_per_μm_eV": 2.11, "direct_absorption_at_589_nm_per_μm": 10, "efficiency_of_an_ideal_solar_cell_0.5_μm_thick_by_direct_absorption_percent": 18.6}, "structure": {"cell": {"a": 15.826, "b": 4.755, "c": 8.274, "beta": 112.78}, "sites": [["Ca", "2a", 0, 0, 0], ["Ca", "2c", 0, 0, 0.5], ["Ca", "4i", 0.2547, 0, 0.3189], ["Ca", "4i", 0.3545, 0, 0.0393], ["Bi", "4i", 0.4083, 0, 0.7053], ["P", "4i", 0.1634, 0, 0.8131]], "relaxed_in": "r²SCAN+rVV10", "starting_structure": "a calculated one from the Alexandria database"}, "ground_state": {"method": "r²SCAN+rVV10", "program": "dft", "energy_above_hull_meV_per_atom": 58, "magnetic_order": "none"}, "notes_on_the_results": {"notes": ["Every transition is moved up by 0.07 eV, which makes the least direct gap 1.51 eV, as in HSE06. The band gap in HSE06 is 1.19 eV, and without phonons nothing is absorbed between the two.", "The transition across r²SCAN+rVV10's least direct gap, at Γ, is weak: its Kane energy 2|p|²/m is 0.90 eV, as a mean over polarisations. The first transition at that point whose mean Kane energy is 1 eV or more lies 0.31 eV higher.", "Some polarisation reaches 1 per μm at 1.68 eV, and at 1.93 eV all of them do, a spread of 0.25 eV. The first polarisation lies along b and the last at 20° from c, 90° apart.", "Up to 9 eV, the mean ε₂, smoothed by 0.1 eV, has a peak of 15 at 3.0 eV.", "Light of 589 nm lies above the direct gap, so the index there is the real part of a complex one, which we haven't tested and which can change fast with the wavelength. The mean index rises by 0.3373 from 656 to 486 nm, for an Abbe number of 9.2, which doesn't count, since the crystal absorbs at or near those wavelengths.", "Sunlight (AM1.5G) offers 40.4 mA/cm² above the band gap of 1.19 eV, of which a film 500 nm thick on a mirror, with no reflection at its front, absorbs 22.9 by direct transitions. With only the radiative loss of a perfect absorber with that gap, a film's efficiency would be 18.6%. With so indirect a gap a real film also absorbs with a phonon's help, as silicon does, and could be far more efficient.", "Spin–orbit coupling, which is left out, narrows the least direct gap by 0.22 eV, and may move the onsets by as much.", "The remaining notes are on the crystal's structure and ground state.", "The crystal lies 58 meV per atom above another structure of this formula, one from OQMD in space group Pnma."]}, "run_times": {"this_property": ["HSE06 single point with band energies (10 atoms, 72 k-points, bands at 1 k-point): 33 s on 16 vCPUs (Intel Xeon).", "r²SCAN+rVV10 single point with independent-particle optics (10 atoms, 120 k-points, 60-point k-mesh for the optics, 132 bands, k·p interpolation between the k-points): 1.9 min on 4 vCPUs (Intel Xeon).", "r²SCAN+rVV10 single point with independent-particle optics (10 atoms, 120 k-points, 1 k-point for the optics, 47 empty bands): 67 s on 4 vCPUs (Intel Xeon).", "Together these used 21 vCPU-minutes."]}}